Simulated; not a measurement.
{"formula": "BaIrSnGe2", "space_group": "I4mm", "property": "Mössbauer parameters", "of": {"nucleus": "193Ir"}, "method": {"name": "r²SCAN", "program": "dft", "known_error": "These runs use's own PAW data, which differ from the ground state's."}, "notes": ["Spin–orbit coupling is left out, which can move the gradients at and beside Ir and Sn. In our tests it moved some heavy elements' by next to nothing, and Bi's in Bi₂Se₃ by over half."], "values": {"sites": {"Ir": {"isomer_shift_mm_per_s": -0.15, "quadrupole_splitting_mm_per_s": 0.24, "Vzz_1e21_V_per_m2": 1.54, "asymmetry": 0, "Vzz_axis": "along c (towards a neighbouring Sn)"}}}, "structure": {"cell": {"a": 4.677, "c": 10.524}, "sites": [["Ba", "2a", 0, 0, 0], ["Ir", "2a", 0, 0, 0.3439], ["Sn", "2a", 0, 0, 0.5943], ["Ge", "4b", 0, 0.5, 0.2561]], "relaxed_in": "r²SCAN", "starting_structure": "a calculated one from the Open Quantum Materials Database"}, "ground_state": {"method": "r²SCAN", "program": "dft", "energy_above_hull_meV_per_atom": 25, "magnetic_order": "none"}, "notes_on_the_results": {"notes": ["The parameters are for atoms at rest. Velocities are for the γ ray of 73 keV. The splitting has the sign of eQVzz, for the ground level's tabulated quadrupole moment Q of +751 mb (Stone, IAEA, INDC(NDS)-0833, 2021).", "By Löwdin's projections in the DFT code, Ir's d orbitals hold 8.12 electrons, and dxy + dx²−y² − (dxz + dyz)/2 − dz² is −0.15, with z along the axis of Vzz. These counts move charge from anions to cations, so they compare only between sites with like neighbours, and to about 0.03 electron. A positive imbalance makes Vzz more positive, but uneven p orbitals, which aren't counted, often outweigh it.", "The isomer shift is against Ir metal, from the density at the nucleus by a straight line that is fitted to the measured shifts of 7 sites. So few sites make the known error itself unsure, and five of them are complex ions, which we calculated in salts of our own choice."]}, "run_times": {"this_property": ["r²SCAN single point with electric field gradients (5 atoms, 3,888 k-points): 96 s on 4 vCPUs (Intel Xeon).", "r²SCAN single point with electric field gradients on a coarser k-mesh as a check (5 atoms, 1,600 k-points): 60 s on 4 vCPUs (Intel Xeon).", "r²SCAN single point (5 atoms, 864 k-points): 24 s on 4 vCPUs (AMD EPYC).", "Together these used 12 vCPU-minutes."]}}